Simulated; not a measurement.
{"material": "amorphous La₀.₉Lu₀.₁O₀.₉₁N₀.₃₉ on GaP", "family": "amorphous insulators on silicon, germanium and other cubic channels", "design": {"channel": "GaP", "host": "La", "guest": "Lu", "share": 0.1, "nitrogen": 0.3}, "what": "one cell of amorphous La₀.₉Lu₀.₁O₀.₉₁N₀.₃₉", "formula": "La36Lu4N16O36", "method": "Quenched from the melt with the learned potential PET-MAD, which also gave the vibrations, and relaxed with its cell in r²SCAN (our DFT code). The gap with vibrations is from one snapshot, so its difference from the gap at rest is noisy. A gap is at Γ. It passes over one filled level for every 20 anions, and up to as many empty ones that are spread over fewer than ten atoms. The optical permittivity is from r²SCAN in VASP.", "check_against_measurements": {"summary": "This method failed its check, against internal photoemission from one group on 12 channels and photoemission from seven groups on silicon. Between channels, a change in the insulator's conduction edge over the channel's valence edge was 0.68 eV off (root mean square), where 0.5 was allowed and predicting no change gives 0.70. A change of insulator was 0.69 eV off for electrons, against 0.64, and 0.87 for holes, against 0.92. Without silica, both were about twice as far off as predicting no change. Against internal photoemission, the conduction edges of insulators other than silica lay 0.5 eV too low on silicon, on average, and 0.5 eV too high on germanium. Barriers for holes were 0.7 eV too high on average, and Al₂O₃'s and HfO₂'s on silicon 0.9 to 2.3 eV too high. Nine of the alloy channels weren't compared, SiGe among them. The channel's gap, which the barrier for electrons subtracts, is unchecked, as are the density, the permittivity and the bonds.", "properties": {}}, "caveats": ["By our own rule, a cell is partly crystallised if its cations' strongest Bragg peak is over half a perfect crystal's. Glassy ones have 0.15 to 0.4 of it, and some lie between.", "The hybrid's gaps of these glasses can miss those of real films by about 2 eV either way. Silica's is 9.9 eV against a measured 8.9 (Afanas'ev and Stesmans, 2000)."], "quench_ps": 14.1, "partly_crystallised": false, "density_g_cm3": 6.052, "optical_permittivity_zz": 4.945, "gap_ev": {"r2scan": 2.211, "hse06": 2.923, "dielectric_dependent_pbe0": 3.31, "dielectric_dependent_pbe0_with_vibrations": 3.202}, "cations": {"La": {"anions_around": 5.583, "median_bond_angstrom": 2.464}, "Lu": {"anions_around": 4.5, "median_bond_angstrom": 2.152}}, "largest_force_left_ev_angstrom": 0.071, "structure_from_learned_potential": {"lattice_angstrom": [[12.137, 0.0, 0.0], [0.0, 12.137, 0.0], [0.0, 0.0, 12.137]], "sites_fractional": [["O", 0.3594, 0.1798, 0.5053], ["Lu", 0.5697, 0.6511, 0.6021], ["La", 0.9539, 0.1242, 0.423], ["La", 0.9317, 0.4111, 0.5324], ["O", 0.9127, 0.9264, 0.3405], ["La", 0.3437, 0.3505, 0.6498], ["La", 0.6308, 0.3992, 0.8151], ["La", 0.9046, 0.3792, 0.9178], ["N", 0.681, 0.0704, 0.4911], ["Lu", 0.3376, 0.153, 0.0881], ["O", 0.198, 0.0547, 0.1476], ["N", 0.8472, 0.208, 0.2638], ["O", 0.7755, 0.5291, 0.886], ["La", 0.8459, 0.6493, 0.7574], ["La", 0.2389, 0.2552, 0.363], ["O", 0.6951, 0.8136, 0.3579], ["O", 0.9487, 0.485, 0.7169], ["O", 0.8019, 0.772, 0.9734], ["N", 0.456, 0.7758, 0.6755], ["La", 0.4916, 0.0368, 0.5384], ["La", 0.3089, 0.7597, 0.5293], ["O", 0.3616, 0.0219, 0.9536], ["O", 0.6104, 0.7808, 0.1424], ["La", 0.7657, 0.6219, 0.3887], ["O", 0.303, 0.4253, 0.4629], ["N", 0.8514, 0.6766, 0.2092], ["O", 0.2893, 0.5136, 0.7348], ["La", 0.209, 0.0704, 0.5809], ["O", 0.7256, 0.2258, 0.8569], ["O", 0.9699, 0.5969, 0.4406], ["La", 0.4659, 0.3941, 0.1074], ["O", 0.84, 0.2482, 0.5451], ["O", 0.2634, 0.2455, 0.9649], ["N", 0.566, 0.614, 0.4313], ["O", 0.3145, 0.7604, 0.9427], ["La", 0.7152, 0.2012, 0.0788], ["La", 0.7811, 0.9031, 0.4992], ["N", 0.3603, 0.8373, 0.1752], ["O", 0.4831, 0.2872, 0.7646], ["O", 0.5781, 0.3406, 0.2693], ["La", 0.1475, 0.5224, 0.3875], ["La", 0.1737, 0.3919, 0.0641], ["N", 0.3143, 0.2993, 0.1936], ["N", 0.0417, 0.5012, 0.9559], ["La", 0.2698, 0.6615, 0.1411], ["La", 0.4802, 0.8627, 0.0257], ["La", 0.7038, 0.2506, 0.3884], ["O", 0.5939, 0.0272, 0.7055], ["O", 0.6226, 0.9703, 0.9342], ["La", 0.9728, 0.6759, 0.0297], ["La", 0.3199, 0.8823, 0.7801], ["La", 0.4148, 0.5981, 0.8594], ["O", 0.7876, 0.3752, 0.0716], ["La", 0.1879, 0.9079, 0.0156], ["La", 0.5138, 0.1226, 0.8548], ["La", 0.1131, 0.563, 0.7898], ["O", 0.5144, 0.2071, 0.0436], ["N", 0.2001, 0.8763, 0.6278], ["La", 0.7714, 0.118, 0.6754], ["O", 0.7976, 0.4303, 0.3868], ["La", 0.0185, 0.8998, 0.727], ["La", 0.5062, 0.7673, 0.3089], ["Lu", 0.2306, 0.14, 0.8343], ["La", 0.9913, 0.1102, 0.1431], ["La", 0.2454, 0.9233, 0.2987], ["La", 0.6244, 0.8457, 0.7647], ["La", 0.6801, 0.6264, 0.0309], ["O", 0.5518, 0.4892, 0.96], ["N", 0.1306, 0.9952, 0.8481], ["O", 0.5624, 0.7232, 0.9115], ["La", 0.779, 0.863, 0.1945], ["O", 0.4265, 0.5784, 0.2305], ["N", 0.727, 0.7356, 0.6208], ["La", 0.4711, 0.4648, 0.3704], ["N", 0.0095, 0.7246, 0.8218], ["N", 0.8366, 0.0385, 0.0723], ["O", 0.3217, 0.5137, 0.0172], ["O", 0.1427, 0.0834, 0.3974], ["La", 0.012, 0.7542, 0.3108], ["O", 0.9343, 0.0236, 0.5821], ["N", 0.0925, 0.7872, 0.1357], ["O", 0.2036, 0.7208, 0.3598], ["O", 0.5382, 0.5184, 0.7063], ["Lu", 0.7925, 0.9415, 0.9356], ["O", 0.1946, 0.2358, 0.6922], ["O", 0.1162, 0.528, 0.2061], ["La", 0.9156, 0.3921, 0.2292], ["O", 0.0047, 0.2812, 0.0724], ["O", 0.355, 0.063, 0.7235], ["N", 0.3912, 0.9003, 0.4281], ["N", 0.0515, 0.3413, 0.3919], ["O", 0.8181, 0.9479, 0.7656]]}, "structure_after_r2scan": {"lattice_angstrom": [[12.297, 0.162, 0.029], [0.162, 11.47, -0.069], [0.029, -0.069, 12.647]], "sites_fractional": [["O", 0.3683, 0.1849, 0.5186], ["Lu", 0.5718, 0.6474, 0.5891], ["La", 0.9647, 0.1301, 0.4301], ["La", 0.933, 0.4283, 0.5304], ["O", 0.9204, 0.9409, 0.3216], ["La", 0.3607, 0.3637, 0.6457], ["La", 0.6279, 0.4096, 0.7955], ["La", 0.8896, 0.3536, 0.9401], ["N", 0.6858, 0.0643, 0.5049], ["Lu", 0.3345, 0.1399, 0.0909], ["O", 0.1856, 0.0547, 0.1404], ["N", 0.8372, 0.2111, 0.2786], ["O", 0.7754, 0.5209, 0.8766], ["La", 0.8512, 0.6633, 0.7657], ["La", 0.2501, 0.2521, 0.3712], ["O", 0.6883, 0.8303, 0.3441], ["O", 0.9571, 0.5143, 0.6953], ["O", 0.8034, 0.7696, 0.9798], ["N", 0.4681, 0.8016, 0.6481], ["La", 0.4938, 0.0204, 0.5509], ["La", 0.3142, 0.7567, 0.5189], ["O", 0.3619, 0.0183, 0.9463], ["O", 0.6062, 0.7648, 0.1326], ["La", 0.7619, 0.6334, 0.3907], ["O", 0.3083, 0.4406, 0.4613], ["N", 0.8506, 0.6694, 0.2112], ["O", 0.2974, 0.5366, 0.7354], ["La", 0.2157, 0.0779, 0.5902], ["O", 0.7343, 0.2459, 0.8253], ["O", 0.9738, 0.6026, 0.4259], ["La", 0.4541, 0.3908, 0.1152], ["O", 0.8466, 0.2537, 0.5482], ["O", 0.2649, 0.2444, 0.9749], ["N", 0.5626, 0.6241, 0.4241], ["O", 0.3158, 0.7523, 0.9492], ["La", 0.698, 0.2173, 0.1258], ["La", 0.7896, 0.9021, 0.4863], ["N", 0.3635, 0.8475, 0.1704], ["O", 0.466, 0.3094, 0.7944], ["O", 0.5882, 0.3241, 0.2656], ["La", 0.1492, 0.5236, 0.3779], ["La", 0.1588, 0.3788, 0.0744], ["N", 0.3111, 0.2908, 0.2021], ["N", 0.0342, 0.4765, 0.9498], ["La", 0.268, 0.6669, 0.1462], ["La", 0.4789, 0.854, 0.018], ["La", 0.7065, 0.2528, 0.4069], ["O", 0.5991, 0.0378, 0.7154], ["O", 0.6214, 0.9613, 0.9267], ["La", 0.9766, 0.6672, 0.0259], ["La", 0.3271, 0.8685, 0.7727], ["La", 0.4033, 0.5783, 0.8822], ["O", 0.7791, 0.4013, 0.0864], ["La", 0.1815, 0.9115, 0.0025], ["La", 0.5149, 0.1292, 0.8644], ["La", 0.1124, 0.5414, 0.7922], ["O", 0.5101, 0.1921, 0.0572], ["N", 0.2092, 0.8729, 0.6307], ["La", 0.778, 0.1162, 0.6755], ["O", 0.792, 0.438, 0.3961], ["La", 0.0291, 0.8984, 0.7271], ["La", 0.5037, 0.7737, 0.2997], ["Lu", 0.2411, 0.1514, 0.8343], ["La", 0.972, 0.093, 0.1652], ["La", 0.2414, 0.9303, 0.2946], ["La", 0.6262, 0.8435, 0.7582], ["La", 0.6865, 0.6015, 0.029], ["O", 0.5521, 0.4746, 0.9676], ["N", 0.132, 0.0088, 0.8379], ["O", 0.5536, 0.7109, 0.8898], ["La", 0.7683, 0.8549, 0.1825], ["O", 0.4231, 0.5711, 0.2358], ["N", 0.7331, 0.721, 0.6084], ["La", 0.4785, 0.4606, 0.3743], ["N", 0.023, 0.7227, 0.8344], ["N", 0.819, 0.0514, 0.076], ["O", 0.3125, 0.5071, 0.0301], ["O", 0.152, 0.0825, 0.4103], ["La", 0.0098, 0.7556, 0.2933], ["O", 0.9364, 0.0133, 0.578], ["N", 0.0875, 0.7927, 0.1237], ["O", 0.2043, 0.7275, 0.3468], ["O", 0.5428, 0.4738, 0.6394], ["Lu", 0.7899, 0.9462, 0.9367], ["O", 0.2047, 0.2553, 0.6992], ["O", 0.1028, 0.5326, 0.2022], ["La", 0.9111, 0.4079, 0.239], ["O", 0.9896, 0.2799, 0.0981], ["O", 0.3601, 0.0604, 0.727], ["N", 0.3842, 0.9037, 0.423], ["N", 0.057, 0.3394, 0.3984], ["O", 0.8236, 0.933, 0.772]]}, "run_times": ["r²SCAN and HSE06 on the channel's crystal in our DFT code (8 atoms): 15 s on 16 vCPUs (AMD EPYC).", "melt, quench and vibrations of the glass with PET-MAD, 6 runs (92 atoms): 1,698 to 2,398 s each on 4 vCPUs (AMD EPYC).", "r²SCAN relaxation of the glass in our DFT code, 6 runs (92 atoms): 297 to 1,045 s each on 16 vCPUs (AMD EPYC).", "levels of the glass in our DFT code, once with HSE06 and twice with dielectric-dependent PBE0, 6 runs (92 atoms): 598 to 1,269 s each on 16 vCPUs (AMD EPYC, Intel Xeon).", "melt and quench of the insulator on the channel with PET-MAD, 10 runs (209 atoms): 446 to 1,494 s each on 16 vCPUs (AMD EPYC, Intel Xeon).", "r²SCAN relaxation of the stack in our DFT code, 10 runs (209 atoms): 234 to 808 s each on 16 vCPUs (AMD EPYC, Intel Xeon)."]}